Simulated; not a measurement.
{"material": "amorphous Sc₀.₇Si₀.₃O₁.₆₅ on 4H-SiC", "family": "amorphous insulators on GaN and silicon carbide", "design": {"channel": "4H-SiC", "host": "Sc", "guest": "Si", "share": 0.3, "nitrogen": 0}, "what": "one cell of amorphous Sc₀.₇Si₀.₃O₁.₆₅", "formula": "Sc28O66Si12", "method": "Quenched from the melt with the learned potential PET-MAD, which also gave the vibrations, and relaxed with its cell in r²SCAN (our DFT code). The gap with vibrations is from one snapshot, so its difference from the gap at rest is noisy. A gap is at Γ. It passes over one filled level for every 20 anions, and up to as many empty ones that are spread over fewer than ten atoms. The number of empty levels that are passed over is 2 in r²SCAN, 1 in HSE06, and in dielectric-dependent PBE0 1 at rest and 0 in the snapshot. So those four gaps may not all end on the same level. With no empty level passed over in each, and the same filled ones, the gaps would be 4.41, 5.70, 6.87 and 6.88 eV. Our DFT code is version 0.2.0, and VASP is version 6.6.1, in our patched build r10. PET-MAD gives forces in two ways, as the gradient of its energy and by a quicker direct prediction, which needn't agree with it. This cell was quenched with the gradient, and the glasses in the method's own check against measurements with the direct forces. The optical permittivity is from r²SCAN in VASP.", "check_against_measurements": {"summary": "Barriers for holes were compared with 18 photoemission values from three groups, mostly of simple oxides on GaN. A change of insulator within one group's values was 0.63 eV off, against 1.03 eV for predicting no change, but among the metal oxides alone it was hardly better than predicting no change. Barriers for electrons failed the same check (1.6 eV off, no better than no change), and oxynitrides, the interface's own dipole and the other properties are unchecked.", "properties": {"barrier for holes": {"bar": "missed, with an error in a change of 0.63 eV, where 0.5 was allowed and predicting no change gives 1.03", "least_change_taken_as_resolved": "0.65 eV"}}, "failed": {"barrier for electrons": "an error in a change of 1.63 eV, against a bar of 0.50 and 1.60 for predicting no change"}}, "known_limit": "Against 12 measured cases on GaN and SiC, ten of this method's conduction edges were within about 0.8 eV, as often high as low. MgO's was about 3 eV too low, and that of an oxide of Al and Ti 1.5 eV too high. So a change in the barrier for electrons between insulators was no better than predicting none.", "caveats": ["By our own rule, a cell is partly crystallised if its cations' strongest Bragg peak is over half a perfect crystal's. Glassy ones have 0.15 to 0.4 of it, and some lie between.", "The hybrid's gaps of these glasses can miss those of real films by about 2 eV either way. Silica's is 9.9 eV against a measured 8.9 (Afanas'ev and Stesmans, 2000), and MgO's barriers on GaN are 2.3 eV for holes and 0.1 for electrons, against a measured 1.2 and 2.8 (Supardan and colleagues, 2019)."], "quench_ps": 14.1, "partly_crystallised": false, "density_g_cm3": 3.296, "optical_permittivity_zz": 3.465, "gap_ev": {"r2scan": 4.742, "hse06": 6.026, "dielectric_dependent_pbe0": 7.195, "dielectric_dependent_pbe0_with_vibrations": 6.878}, "cations": {"Sc": {"anions_around": 5.964, "median_bond_angstrom": 2.116}, "Si": {"anions_around": 4.083, "median_bond_angstrom": 1.631}}, "largest_force_left_ev_angstrom": 0.052, "structure_from_learned_potential": {"lattice_angstrom": [[11.035, 0.0, 0.0], [0.0, 11.035, 0.0], [0.0, 0.0, 11.035]], "sites_fractional": [["O", 0.1881, 0.4728, 0.8626], ["O", 0.7734, 0.4061, 0.1132], ["O", 0.51, 0.9214, 0.5592], ["O", 0.5442, 0.2696, 0.754], ["O", 0.013, 0.9914, 0.0804], ["O", 0.2614, 0.866, 0.4832], ["Si", 0.6025, 0.8682, 0.8189], ["Si", 0.1241, 0.5269, 0.9844], ["Sc", 0.1081, 0.7587, 0.3909], ["O", 0.4441, 0.5215, 0.1578], ["Sc", 0.669, 0.399, 0.445], ["O", 0.8252, 0.174, 0.8222], ["O", 0.596, 0.8306, 0.3157], ["Si", 0.9492, 0.6478, 0.6418], ["Si", 0.4404, 0.3503, 0.8249], ["O", 0.2956, 0.6256, 0.631], ["Sc", 0.2563, 0.5778, 0.2517], ["Si", 0.4504, 0.0798, 0.2132], ["O", 0.6341, 0.658, 0.1148], ["O", 0.2663, 0.3902, 0.2921], ["Sc", 0.9638, 0.0552, 0.2505], ["Sc", 0.227, 0.2265, 0.6249], ["Sc", 0.111, 0.2859, 0.3202], ["O", 0.8977, 0.1991, 0.1348], ["O", 0.1424, 0.1204, 0.2467], ["O", 0.6657, 0.5659, 0.8842], ["Sc", 0.3397, 0.8839, 0.9348], ["O", 0.9382, 0.9872, 0.8294], ["O", 0.7978, 0.325, 0.5551], ["O", 0.7562, 0.2796, 0.3205], ["Sc", 0.8166, 0.5248, 0.9952], ["O", 0.3104, 0.2692, 0.8089], ["O", 0.2263, 0.8415, 0.7762], ["O", 0.7303, 0.8151, 0.5365], ["Si", 0.6789, 0.9384, 0.2637], ["O", 0.4329, 0.4894, 0.7784], ["Sc", 0.0577, 0.7953, 0.0761], ["O", 0.8278, 0.4386, 0.7968], ["O", 0.8533, 0.7068, 0.033], ["Sc", 0.7274, 0.2966, 0.7165], ["O", 0.722, 0.5439, 0.3488], ["O", 0.2247, 0.0575, 0.9017], ["O", 0.6482, 0.4946, 0.6445], ["Si", 0.8443, 0.32, 0.2077], ["Sc", 0.2105, 0.0459, 0.0962], ["Sc", 0.3304, 0.9346, 0.6504], ["Sc", 0.5012, 0.5735, 0.9864], ["O", 0.3255, 0.3914, 0.5668], ["O", 0.9603, 0.3984, 0.2672], ["O", 0.7214, 0.1225, 0.6355], ["Si", 0.2164, 0.2041, 0.9045], ["O", 0.2313, 0.2125, 0.4449], ["Sc", 0.4518, 0.5358, 0.5961], ["Sc", 0.54, 0.1219, 0.6093], ["O", 0.1162, 0.6715, 0.956], ["O", 0.7506, 0.8843, 0.1461], ["O", 0.5942, 0.0521, 0.2286], ["O", 0.4985, 0.4706, 0.415], ["O", 0.7911, 0.9971, 0.3474], ["O", 0.7131, 0.9525, 0.779], ["O", 0.1465, 0.5775, 0.4096], ["O", 0.8266, 0.6605, 0.7245], ["Sc", 0.0592, 0.9279, 0.7079], ["Sc", 0.5524, 0.6159, 0.2893], ["O", 0.9277, 0.5513, 0.5359], ["O", 0.4717, 0.9366, 0.8122], ["O", 0.2072, 0.491, 0.0964], ["O", 0.6352, 0.8168, 0.9512], ["Si", 0.8204, 0.0449, 0.7343], ["O", 0.9992, 0.7817, 0.5985], ["Sc", 0.4225, 0.8415, 0.3921], ["Si", 0.731, 0.5506, 0.7521], ["O", 0.9261, 0.7348, 0.3642], ["Si", 0.7205, 0.7662, 0.0616], ["O", 0.9762, 0.1768, 0.3931], ["O", 0.2382, 0.2378, 0.0444], ["O", 0.9891, 0.4687, 0.9774], ["O", 0.5167, 0.6958, 0.5034], ["Sc", 0.0227, 0.4051, 0.7905], ["O", 0.0914, 0.3486, 0.6366], ["O", 0.124, 0.7116, 0.2181], ["Sc", 0.9462, 0.122, 0.9581], ["O", 0.5893, 0.7566, 0.7205], ["Sc", 0.8788, 0.8752, 0.4716], ["O", 0.3834, 0.7007, 0.9258], ["O", 0.38, 0.6989, 0.3009], ["O", 0.3986, 0.0285, 0.0855], ["O", 0.0613, 0.5872, 0.7165], ["O", 0.4316, 0.2253, 0.2317], ["Sc", 0.3567, 0.359, 0.1242], ["Sc", 0.1724, 0.5045, 0.5706], ["Sc", 0.8166, 0.1709, 0.4681], ["Sc", 0.8995, 0.56, 0.3615], ["O", 0.0453, 0.9356, 0.3721], ["Sc", 0.2511, 0.6488, 0.8039], ["O", 0.1584, 0.0403, 0.6144], ["O", 0.3708, 0.0097, 0.3203], ["O", 0.074, 0.2343, 0.8707], ["O", 0.2184, 0.8709, 0.0642], ["O", 0.9035, 0.0097, 0.61], ["Si", 0.5947, 0.7962, 0.5766], ["Sc", 0.1957, 0.0334, 0.4178], ["O", 0.3694, 0.1074, 0.6317], ["Sc", 0.3951, 0.3137, 0.4077], ["O", 0.5545, 0.2398, 0.48], ["O", 0.4622, 0.374, 0.9689]]}, "structure_after_r2scan": {"lattice_angstrom": [[10.886, -0.046, -0.161], [-0.046, 10.945, -0.026], [-0.161, -0.026, 11.215]], "sites_fractional": [["O", 0.191, 0.4674, 0.867], ["O", 0.7668, 0.4041, 0.1058], ["O", 0.5134, 0.9227, 0.5634], ["O", 0.5461, 0.2702, 0.7529], ["O", 0.0097, 0.99, 0.077], ["O", 0.2629, 0.8641, 0.4826], ["Si", 0.6031, 0.8788, 0.8199], ["Si", 0.1283, 0.5243, 0.9848], ["Sc", 0.1102, 0.7575, 0.3879], ["O", 0.4531, 0.5192, 0.1567], ["Sc", 0.6636, 0.396, 0.4296], ["O", 0.8301, 0.1871, 0.8132], ["O", 0.5973, 0.8237, 0.317], ["Si", 0.9528, 0.6509, 0.649], ["Si", 0.4421, 0.348, 0.8245], ["O", 0.2907, 0.6234, 0.6293], ["Sc", 0.2514, 0.5726, 0.2544], ["Si", 0.4508, 0.077, 0.2168], ["O", 0.6321, 0.6682, 0.1087], ["O", 0.2662, 0.3852, 0.287], ["Sc", 0.9595, 0.0483, 0.2466], ["Sc", 0.2261, 0.2249, 0.6236], ["Sc", 0.1079, 0.2831, 0.3119], ["O", 0.8939, 0.1973, 0.1331], ["O", 0.1414, 0.1153, 0.2445], ["O", 0.6687, 0.5742, 0.8864], ["Sc", 0.3363, 0.8799, 0.936], ["O", 0.9268, 0.9887, 0.8325], ["O", 0.7976, 0.3371, 0.5409], ["O", 0.7493, 0.2769, 0.3105], ["Sc", 0.8205, 0.5236, 0.9946], ["O", 0.3114, 0.2615, 0.8085], ["O", 0.2257, 0.8374, 0.7765], ["O", 0.7339, 0.8149, 0.5415], ["Si", 0.6808, 0.9335, 0.269], ["O", 0.4298, 0.4873, 0.7772], ["Sc", 0.0548, 0.7907, 0.0738], ["O", 0.8279, 0.4439, 0.7975], ["O", 0.858, 0.7085, 0.0365], ["Sc", 0.7272, 0.3093, 0.7015], ["O", 0.7226, 0.5441, 0.343], ["O", 0.2192, 0.0514, 0.8999], ["O", 0.6457, 0.4984, 0.6512], ["Si", 0.8382, 0.319, 0.202], ["Sc", 0.2077, 0.0441, 0.0949], ["Sc", 0.3276, 0.9323, 0.6511], ["Sc", 0.5029, 0.5709, 0.9861], ["O", 0.3214, 0.3901, 0.5648], ["O", 0.9555, 0.3985, 0.2641], ["O", 0.7306, 0.1352, 0.624], ["Si", 0.2167, 0.1997, 0.9037], ["O", 0.2227, 0.2135, 0.4446], ["Sc", 0.4493, 0.5337, 0.5955], ["Sc", 0.5441, 0.1185, 0.6123], ["O", 0.1173, 0.6689, 0.9559], ["O", 0.7582, 0.8841, 0.1558], ["O", 0.5959, 0.0473, 0.2317], ["O", 0.4935, 0.4716, 0.4136], ["O", 0.7917, 0.9951, 0.3549], ["O", 0.6954, 0.9785, 0.7673], ["O", 0.1364, 0.5693, 0.4052], ["O", 0.83, 0.6658, 0.728], ["Sc", 0.0596, 0.9331, 0.7198], ["Sc", 0.5548, 0.6182, 0.2825], ["O", 0.9355, 0.5539, 0.5424], ["O", 0.4659, 0.9359, 0.815], ["O", 0.2145, 0.4904, 0.0956], ["O", 0.6535, 0.8369, 0.9494], ["Si", 0.8204, 0.0556, 0.7303], ["O", 0.0034, 0.7852, 0.6083], ["Sc", 0.4244, 0.8379, 0.3971], ["Si", 0.7308, 0.5583, 0.7567], ["O", 0.9263, 0.7335, 0.3734], ["Si", 0.7259, 0.7725, 0.0614], ["O", 0.9737, 0.1757, 0.3843], ["O", 0.2427, 0.2338, 0.0416], ["O", 0.9917, 0.4633, 0.9798], ["O", 0.5146, 0.6972, 0.5128], ["Sc", 0.0222, 0.4007, 0.7935], ["O", 0.089, 0.3456, 0.6425], ["O", 0.1187, 0.7081, 0.2179], ["Sc", 0.9392, 0.1245, 0.9579], ["O", 0.5963, 0.7624, 0.7265], ["Sc", 0.8841, 0.8769, 0.4799], ["O", 0.3857, 0.6984, 0.9264], ["O", 0.3778, 0.6945, 0.3053], ["O", 0.3976, 0.0267, 0.0895], ["O", 0.0646, 0.5856, 0.7236], ["O", 0.4339, 0.2234, 0.236], ["Sc", 0.3632, 0.3565, 0.1245], ["Sc", 0.1619, 0.5025, 0.5697], ["Sc", 0.8161, 0.1757, 0.4602], ["Sc", 0.9045, 0.5575, 0.3685], ["O", 0.0455, 0.9346, 0.3719], ["Sc", 0.2514, 0.6428, 0.8011], ["O", 0.159, 0.0364, 0.6181], ["O", 0.3727, 0.0069, 0.3222], ["O", 0.0725, 0.2316, 0.8727], ["O", 0.2174, 0.8679, 0.064], ["O", 0.9076, 0.0125, 0.6158], ["Si", 0.5984, 0.7974, 0.5839], ["Sc", 0.1985, 0.0325, 0.4163], ["O", 0.3699, 0.1063, 0.6209], ["Sc", 0.3908, 0.3113, 0.41], ["O", 0.5539, 0.2389, 0.4827], ["O", 0.4646, 0.3722, 0.9671]]}, "run_times": ["r²SCAN and HSE06 on the channel's crystal in our DFT code (8 atoms): 8 s on 16 vCPUs (Intel Xeon).", "melt and quench of the insulator on the channel with PET-MAD, 10 runs (286 atoms): 1,022 to 4,413 s each on 16 vCPUs (AMD EPYC, Intel Xeon).", "r²SCAN relaxation of the stack in our DFT code, 10 runs (382 atoms): 162 to 397 s each on 16 vCPUs (AMD EPYC, Intel Xeon).", "melt, quench and vibrations of the glass with PET-MAD, on its energy's gradient, 6 runs (106 atoms): 4,862 to 5,026 s each on 4 vCPUs (AMD EPYC).", "r²SCAN relaxation of the glass in our DFT code, 6 runs (106 atoms): 108 to 220 s each on 16 vCPUs (AMD EPYC, Intel Xeon).", "levels of the glass in our DFT code, once with HSE06 and twice with dielectric-dependent PBE0, 6 runs (106 atoms): 182 to 493 s each on 16 vCPUs (AMD EPYC, Intel Xeon)."]}